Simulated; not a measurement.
{"step": "(CH3)3CNH2* → CH3C(CH2)(CH3)NH2* + H*", "covered_by": "PhEt*, 2 in the cell, or 1.3 a nm²", "abbreviations": {"PhEt": "ethylbenzene, C8H10"}, "face": "Ru(0001)", "about": "Part of a network of reactions for the thermal atomic layer deposition of Ru on itself. The slab was cut from the crystal at rev-vdW-DF2's lattice (a = 2.711, c = 4.276 Å), and is 6.4 Å thick, with its lowest 50% of atoms held. In rev-vdW-DF2's tests of this slab with Cl, CO and an adatom, a finer k-mesh than the energies' moved an energy of adsorption by up to 0.01 eV (0.5%), a wider cell (where the site was the same) by 0.01 eV (0.6%), and more held layers by 0.07 eV (3.3%), where the percentages are of those energies' mean size.", "method": "Plane-wave PAW DFT in our DFT code. rev-vdW-DF2 made the structures and vibrations, from starts that learned potentials proposed, and r²SCAN+rVV10, optB88-vdW and RPBE are single points on those structures. optB88-vdW is close kin to rev-vdW-DF2, so their agreement shows little. RPBE has no dispersion, so it binds large fragments too weakly, to the slab and to each other. A star marks what is adsorbed. Energies are electronic, with no zero-point energy unless they say so. PET-MAD ran with D3 dispersion. The slab is Ru100, with its lowest 50 atoms held, in a cell of 1.59 nm² by 25 Å, with a dipole correction. Its k-mesh is 2×2 shifted for structures and 3×3 shifted for energies, which are extrapolated from a Gaussian smearing of 0.2 eV. Each energy had a search for lower electronic states. rev-vdW-DF2's also tested for a magnet, and the other methods have spin only where it found one. In a bond or a structure the slab's atoms are marked (s) and the layer's (l), and z is from the slab's highest atom under the layer alone. Atoms count as bonded within 1.22 times the sum of their covalent radii plus 0.1 Å, and hollows of different stacking aren't told apart. Wavenumbers are with the slab held still, so by the reduced mass the stretch of a bond to one of its atoms is too low, by up to about half where that atom is much the lighter. The layer is held still too, so the stretch of a heavy atom's bond to one of its light atoms can be several times too low. The layer's copies are spectators, and whatever the equation names is added to them. Every structure has that same count, which stay whole on the slab but are arranged anew, and its energy is taken against the layer alone, as its own search arranged it, which needn't be the lowest way. What is added can squeeze the spectators into the rest of a small cell, which can cost more than on a wide face at this coverage. Only a metal atom that is added, bare or in a complex, may bond to spectators, and not if one of its ligands is their like. Any other bond to one counts as another species, and so as another step. Whether such a layer would form, or last at a process's temperature, isn't tested here. Each reactant and product is at its lowest found, in a cell of its own with the whole layer.", "the_layer_alone_in_rev-vdW-DF2": {"copies_by_their_bonds": {"C to 1 Ru (×5)": 2}}, "search": "The learned potential PET-MAD began 18 scans and 40 guesses with the bonds half made, tried tops in 64 further arrangements of the spectators, and refined the lowest. DFT tried 3 of its lowest paths, and a lower one may exist. Moves between sites, of the spectators too, are taken to be faster than the step.", "known_errors": ["Against 15 barriers of small molecules on Ru, Rh, Ir and NiAl, derived from measurements (three are those of functionals that match molecular beams, one of them RPBE), the mean absolute error was 0.41 eV (46% of the mean size) in rev-vdW-DF2, 0.50 (55%) in r²SCAN+rVV10, 0.35 (39%) in optB88-vdW and 0.16 (18%) in RPBE. On average rev-vdW-DF2 put the 7 from the gas 0.56 eV (77%) too low, the 5 splittings on the surface 0.29 eV (31%) too low and the 3 recombinations 0.28 eV (22%) too high. In rev-vdW-DF2, 29 differences between them of over 0.2 eV (0.87 on average) were 58% off, and 86% had the right sign. So rev-vdW-DF2 missed our pass mark (0.2 eV and 25%, with differences under 50% off and 85% right in sign). RPBE met it. Trends between faces are barely tested. No measured case had a halogen, a precursor or a large ligand, or was on Mo or a silicide.", "That check is of clean faces. Among spectators only two values were checked, water's binding among O on Ru and CO's barrier to burning among O on Rh (with 0.44 of a layer, against the measured 0.5), and the mean absolute error was 0.18 eV (20% of the mean size) in rev-vdW-DF2, 0.33 (37%) in r²SCAN+rVV10, 0.18 (21%) in optB88-vdW and 0.27 (30%) in RPBE. These are too few for a pass.", "A lower arrangement may exist. A fragment that is no step's reactant has seldom had such a start.", "Of 161 random states and tops on covered faces, a search twice as long from another seed found one lower by over 0.1 eV for 29 (18%), by 1.12 eV at most, and only a higher one for 25. It found one for 1 of the 2 that had none.", "In 14 random cases with no spin in the narrower cells, VASP's r²SCAN+rVV10 gave the saddles' heights over their two ends within 0.008 eV of this program's on average (1.0% of their mean size), and 0.04 eV at worst."], "outcome": "The top is a saddle that was converged on DFT's forces, with a negative curvature along its mode. DFT relaxations from its two sides gave the structures before and after it. Those could stop at 0.05 eV/Å, so either may be a shelf and no true minimum.", "top_above_the_reactants_eV": {"covered": {"rev-vdW-DF2": 0.68, "r²SCAN+rVV10": 0.67, "optB88-vdW": 0.79, "RPBE": 1.15, "range": "0.48 eV, 58% of their mean size (0.12 eV without RPBE)"}, "clean": {"rev-vdW-DF2": 0.57, "r²SCAN+rVV10": 0.56, "optB88-vdW": 0.69, "RPBE": 0.85}}, "top_above_the_free_molecule_eV": {"covered": {"rev-vdW-DF2": -0.52, "r²SCAN+rVV10": -0.7, "optB88-vdW": -0.5, "RPBE": 1.1, "range": "1.80 eV, 255% of their mean size (0.20 eV without RPBE)", "signs": "differ, but only by RPBE's"}, "clean": {"rev-vdW-DF2": -0.86, "r²SCAN+rVV10": -1.09, "optB88-vdW": -0.79, "RPBE": 0.54}}, "rise_of_the_top_from_the_clean_face_eV": {"rev-vdW-DF2": 0.35, "r²SCAN+rVV10": 0.39, "optB88-vdW": 0.29, "RPBE": 0.56, "range": "0.27 eV, 68% of their mean size (0.10 eV without RPBE)", "signs": "agree"}, "rates": {"about": "By transition-state theory, at kT/h over the highest in free energy of the top and the two sides, with no tunnelling, diffusion or count of equivalent paths. Where two fragments meet, a constant is per site, and is to be multiplied by both coverages. The adsorbate's atoms vibrate harmonically on a rigid slab, with imaginary modes and those under 50 cm⁻¹ raised to that, which understates the entropy of what is loosely bound. They leave out the layer's own vibrations and the entropy of its arrangements. The products apart have no energy here, so no rise to them is counted.", "°C": [200, 300, 400], "forward": {"rev-vdW-DF2_zero_point_change_to_the_top_eV": -0.16, "rev-vdW-DF2_prefactor_over_the_top_at_300_°C_per_s": "9.1e+11", "log10_rate_constant_per_s": {"rev-vdW-DF2": [6.5, 7.5, 8.2], "r²SCAN+rVV10": [6.5, 7.5, 8.2], "optB88-vdW": [5.3, 6.5, 7.3], "RPBE": [1.4, 3.3, 4.6], "range": [5.1, 4.2, 3.6], "range_without_RPBE": [1.2, 1.0, 0.9]}}, "from_the_gas": {"about": "Of an ideal gas that is trapped at every collision, and then either leaves or takes this step, on 15 sites a nm². It assumes a free way to where the path begins, which may be a ready hole in the layer, so the real chance may be orders of magnitude lower.", "collisions_per_site_and_s_at_10_Pa": [9400.0, 8600.0, 7900.0], "log10_chance_per_collision_if_the_way_in_is_free": {"rev-vdW-DF2": [0.0, -0.1, -0.4], "r²SCAN+rVV10": [0.0, 0.0, 0.0], "optB88-vdW": [0.0, -0.2, -0.5], "RPBE": [-15.7, -13.8, -12.4], "range": [15.7, 13.8, 12.4], "range_without_RPBE": [0.0, 0.2, 0.5]}}}, "in_rev-vdW-DF2": {"apart": {"(CH3)3CNH2*": "N to 1 Ru", "H*": "H to 3 Ru"}, "along_the_path": {"before": {"eV_against_the_top_on_the_structures_mesh": -0.58, "parting_C6–H7_Å": 1.11, "bonded": "N to 1 Ru"}, "top": {"eV_against_the_top_on_the_structures_mesh": 0.0, "parting_C6–H7_Å": 1.53, "bonded": "C to 1 Ru; H to 1 Ru; N to 1 Ru"}, "after": {"eV_against_the_top_on_the_structures_mesh": -0.68, "parting_C6–H7_Å": 2.87, "bonded": "C to 2 Ru; H to 3 Ru; H to 1 Ru; N to 1 Ru"}}, "at_the_top": {"bonds_to_the_slab_Å": {"C6–Ru(s)": [2.31], "H7–Ru(s)": [1.7], "N14–Ru(s)": [2.22]}, "own_bonds_Å": {"C1–C5": 1.53, "C5–C6": 1.53, "C5–C10": 1.54, "C5–N14": 1.5}, "bader_charge_e": -0.11, "bader_charges_e": {"C1": 0.0, "C5": 0.33, "C6": -0.17, "C10": 0.01, "N14": -0.96}, "work_function_eV": {"the_layer_alone": 3.92, "with_it": 3.42}, "wavenumbers_cm-1": "992i 73 87 99 133 199 213 239 287 346 352 399 415 501 557 568 732 752 885 897 924 969 994 1038 1070 1093 1159 1211 1293 1344 1362 1384 1402 1421 1441 1446 1555 1716 2836 2905 2924 2941 2977 2991 3001 3009 3254 3352", "to_the_nearest_spectators_Å": ["H2–H(l) 2.73", "H3–H(l) 2.77"], "structure_Å": "C1 0.00 0.00 3.26; H2 0.93 -0.19 3.83; H3 0.07 -0.56 2.31; H4 -0.85 -0.40 3.83; C5 -0.19 1.50 3.02; C6 -1.51 1.81 2.30; H7 -1.60 0.68 1.26; H8 -2.35 1.36 2.85; H9 -1.68 2.90 2.29; C10 -0.17 2.24 4.37; H11 -0.27 3.32 4.21; H12 0.77 2.05 4.91; H13 -1.00 1.90 5.01; N14 0.95 2.00 2.19; H15 1.00 3.03 2.27; H16 1.84 1.64 2.56; Ru(s) -1.65 1.82 0.00; Ru(s) 1.08 1.81 -0.02; H(l) 3.15 -0.86 2.38; H(l) 0.57 -3.27 2.56"}}, "notes": ["Some of the clean face's values are from a cell of another width."], "doubts": ["The barrier to getting through the layer from the gas has no estimate here, and may be what limits this step."], "run_times": ["a search for a fragment's layers with the learned potential PET-MAD (208 atoms): 3,954 s on 16 vCPUs (AMD EPYC).", "anneals by molecular dynamics, and relaxations with a learned potential, and not DFT (136 atoms): 114 s on one shared H100.", "relaxations with a learned potential, and not DFT (136 atoms): 2 s on one shared H100.", "rev-vdW-DF2 relaxation of a slab in our DFT code, 4 runs (136 atoms): 252 to 344 s each on 16 vCPUs (AMD EPYC).", "rev-vdW-DF2 single point on a slab in our DFT code, with a search for lower electronic states, 3 runs (136 to 152 atoms): 80 to 2,822 s each on 16 vCPUs (AMD EPYC, Intel Xeon).", "a search for a fragment's poses with the learned potential PET-MAD (116 atoms): 797 s on 16 vCPUs (AMD EPYC).", "a search for a step's saddles with the learned potential PET-MAD, 2 runs (116 to 152 atoms): 795 to 1,256 s each on 16 vCPUs (AMD EPYC, Intel Xeon).", "a search for a fragment's poses among spectators with the learned potential PET-MAD (152 atoms): 809 s on 16 vCPUs (AMD EPYC).", "rev-vdW-DF2 search for a saddle and its ends in our DFT code, with the learned potential PET-MAD choosing the steps (152 atoms): 2,582 s on 16 vCPUs (AMD EPYC).", "r²SCAN+rVV10 single point on a slab in our DFT code, with a search for lower electronic states, 2 runs (136 to 152 atoms): 437 to 517 s each on 16 vCPUs (AMD EPYC, Intel Xeon).", "optB88-vdW single point on a slab in our DFT code, with a search for lower electronic states, 2 runs (136 to 152 atoms): 120 to 155 s each on 16 vCPUs (AMD EPYC).", "RPBE single point on a slab in our DFT code, with a search for lower electronic states, 2 runs (136 to 152 atoms): 109 to 123 s each on 16 vCPUs (AMD EPYC, Intel Xeon).", "rev-vdW-DF2 force constants of an adsorbate by finite differences in our DFT code, 3 runs (152 atoms): 1,276 to 1,448 s each on 16 vCPUs (AMD EPYC)."]}